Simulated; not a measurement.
{"formula": "Ca2Fe2As2N", "space_group": "C2/m", "property": "altermagnetism and spin splitting", "method": {"name": "r²SCAN", "program": "dft", "known_error": "Its classing of a given order agreed with a second analysis for all 137 antiferromagnets in our tests, so it is as sure as the calculated order and structure."}, "notes": ["These values belong to the calculated collinear order, which may well not be the real one, and another order would have others.", "In the calculated order, spins are opposed in half of the Fe–Fe pairs at 2.84 Å and in all at 3.69 Å. The real crystal's pattern can be another.", "The remaining notes are on the crystal's structure and ground state.", "r²SCAN's large moments can open a gap in a chalcogenide or pnictide of Fe, Co or Ni that is really a metal, as FeSe is, though a real gap may also be over twice as wide.", "r²SCAN can choose the wrong magnetic order, or give one to a crystal that really has none."], "caution": "The crystal's structure or ground state is in some doubt; see the notes after the results.", "values": {"is_altermagnet": false, "largest_spin_moment_within_a_sphere_μB": 2.68}, "structure": {"cell": {"a": 11.124, "b": 3.803, "c": 6.901, "beta": 121.65}, "sites": [["Ca", "4i", 0.4493, 0, 0.7137], ["Fe", "4i", 0.1835, 0, 0.0662], ["As", "4i", 0.1803, 0, 0.7079], ["N", "2a", 0, 0, 0]], "relaxed_in": "r²SCAN", "starting_structure": "a calculated one from the Alexandria database"}, "ground_state": {"method": "r²SCAN", "program": "dft", "energy_above_hull_meV_per_atom": 0, "magnetic_order": "antiferromagnetic"}, "notes_on_the_results": {"notes": ["It isn't an altermagnet, since a translation takes one spin's atoms to the other's, which makes the two spins' bands the same at every k-point. None of the orders that were searched is one.", "The remaining notes are on the crystal's structure and ground state.", "In its magnetic order, a distortion shifts atoms by up to 0.04 Å, which is averaged out in the structure that is given."]}}